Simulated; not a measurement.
{"film": "amorphous In–Ga–Zn oxide (In:Ga:Zn = 2:3:1)", "defect": "one H in an oxygen vacancy", "method": "Plane-wave PAW DFT in VASP 6.6.1, with the potentials In_d, Ga_d_GW, Zn, O and H, at 450 eV, in a periodic amorphous cell of about 72 metal atoms, made self-consistent at the one k-point (¼, ¼, ¼). Each run begins with a rough one in PBEsol, which in a charged cell gives a BRMIX warning, as it starts from neutral atoms. Every run is a single point at a structure that r²SCAN relaxed in our DFT code, in a cell that a learned potential had quenched. A defect's structure is a minimum from a search about one site. It needn't be the lowest there, nor its charge the stable one. The cell has one defect for about 100 O, and a uniform background cancels any charge. Its O are matched to the perfect film's by the least movement, which also names any vacant site, and a distance from the defect is from the nearest of that site and its H. r²SCAN and LAK are meta-GGAs, and HSE06 is a screened hybrid. A shift is a core electron's binding energy, as XPS sees it, less its element's mean in the perfect cell. An initial-state shift has no hole, and is that of the depth of r²SCAN's 1s level, for the metals too. A shift with the hole comes from the cost in total energy of taking an electron from one atom's O 1s, In 3d, Ga 2p or Zn 2p shell and out of the cell, while the valence electrons relax, without spin, and the atoms and the other core electrons are held. That cost less the 1s level's depth is set against its mean over eight O, or two atoms of that metal, drawn at random from the perfect cell, and the difference is added to the initial-state shift. A defect's cell is aligned with the perfect one on the levels of the half of the atoms that lie furthest from the defect. The atoms described are any hydroxyl's O, the nearest metal to any H on metal and, where electrons are trapped, the nearby metal or pair of metals whose spheres gain most s electrons in r²SCAN. Beside an H, those must also match the metals that hold the electrons in our DFT code. If that leaves no O or no metal, the most changed one is added, which is that within 4 Å whose 1s level the defect moves most, up or down. In, Ga and Zn count as bonded to O within 2.65, 2.35 and 2.5 Å, and to H within 2.45, 2.2 and 2.25, and H to O within 1.3.", "film's_making": "The film is modelled by 8 cubic, periodic and stoichiometric cells of 174 atoms, with no surface and no hydrogen of their own. A learned potential cooled each from a melt, at 10 K/ps from 1,900 to 700 K, at no pressure. r²SCAN relaxed the cells to zero pressure, though a cube keeps a shear stress of about 1 GPa, and aged them: it put a vacancy (neutral, and +2) or a proton at each O, or a hydride beside each metal atom, relaxed, undid that and relaxed again, and kept any form that was over 0.04 eV lower with no O–O or metal–metal bond. A wider search can still find lower ones. A sputtered or ALD film isn't made so, and its structure may differ.", "known_errors": "An initial-state shift can have the wrong sign beside a defect: in our first 450 or so defects, r²SCAN's hole added 0.4 to 1.0 eV at a hydroxyl, and took 0.3 to 1.0 eV from a metal with trapped electrons, 0.2 ± 0.1 from a hydride's metal and 0.1 ± 0.2 from an O beside a vacancy. Beside a charged defect that was alone, with no free carriers, the shifts would be roughly 0.2 eV higher for each positive charge and lower for each negative one, which can be 100% of them, and that isn't added. The few drawn atoms leave the zero of the shifts with a hole unsure by about 0.04 eV, or 8% of a shift of 0.5 eV. In five defects' cells, a cutoff of 600 eV or four k-points moved r²SCAN's shifts by at most 0.01 eV, or 2% of their mean size. Between gases, such shifts were within about 5% of those of PySCF with all electrons, though each metal had only two or three gases. No larger cell was tried, and no second code has repeated a film.", "lab_check": "Against hydroxyls' measured O 1s shifts in eight crystalline hydroxides and oxyhydroxides, r²SCAN's were 14% (0.16 eV) off on average, mostly too small, which passes our bar of 25%. LAK's and HSE06's were 12% off. In amorphous InGaZnO₄, ZnGa₂O₄ and ZnAl₂O₄, seven separations of O 1s from a metal's line, less the same in that metal's own oxide, were 92% (0.23 eV) off in r²SCAN, which misses that bar, though the sources themselves scatter by 0.1 to 0.3 eV. The shifts of metal–metal bonds in GaSe and InSe had the right sign and were 33% too small, but are too few for a test. No shift at a vacancy or a hydride was checked.", "series": "XPS shifts: single H atoms in oxygen vacancies in amorphous In–Ga–Zn oxide (In:Ga:Zn = 2:3:1)", "cell": {"name": "cell 3, site 127", "atoms_with_no_defect": "In24 Ga36 Zn12 O102", "side_Å": 12.95, "film's_density_g/cm³": 5.81}, "charge": "−1", "hydrogen_is": "H on metal", "metals_about_the_vacant_site_in_the_perfect_film": "InGa2Zn", "atoms_within_4_Å_of_the_defect_or_described_below,_by_their_numbers_in_this_cell,_xyz_in_Å": "the vacant site: -1.05 -0.51 -0.72; H 173: 0.00 0.00 0.00; In 4: -0.13 -1.34 -1.66; Ga 37: -0.88 1.30 0.35; Ga 44: -2.66 -0.77 -1.83; O 126: -1.64 0.36 1.78; O 75: 0.62 2.35 -0.46; O 92: -2.38 1.64 -0.80; O 153: 1.38 0.08 -2.33; Zn 67: -1.87 -1.49 1.70; O 158: -3.81 -0.50 -0.34; O 86: -0.87 -3.39 -1.20; O 103: 1.50 -2.44 -0.65; O 72: 2.07 -0.85 2.08; Ga 29: 0.94 1.89 -2.25; O 74: -0.30 -2.63 1.61; O 87: -0.70 -1.58 -3.79; Zn 62: 2.94 -1.51 0.40; O 171: -3.05 0.51 -3.23; O 166: -0.60 1.75 -3.22; O 94: -1.38 2.97 1.19; Ga 50: -2.24 2.24 -2.58; Ga 40: 0.82 -1.90 2.87; Ga 24: 0.29 -3.75 0.18; O 143: -3.80 -2.26 -2.37; Ga 46: -4.32 1.35 -0.28; Ga 51: 1.30 3.49 0.78; O 82: 0.84 2.88 2.51; O 119: -3.31 -2.72 1.69", "about_this_form": ["In r²SCAN this form's highest filled level lies over the conduction edge or within 0.3 eV of it, so in a larger cell the band may take its electrons.", "Its H is bonded as at charge +1, and metals nearby trap the two further electrons. Except in Ga-rich films with no In, such forms nearly always lie over their site's form at +1 in HSE06, even with the Fermi level at the conduction edge."], "atoms": [{"line": "O 1s of atom 75", "is": "the most changed O within 4 Å", "neighbours_(and_how_many_O_each_metal_has)": "Ga at 1.82 Å (4 O), Ga at 1.87 Å (4 O), Ga at 2.00 Å (4 O)", "from_the_defect_Å": 2.47, "in_the_perfect_film": "Ga at 1.87 Å (4 O), Ga at 1.90 Å (4 O), Ga at 1.91 Å (5 O)", "moved_from_there_Å": 0.36, "initial-state_shift_in_r²SCAN_eV": 0.19, "of_which_the_change_from_the_perfect_film_eV": -0.63, "shift_with_the_hole_eV": {"r²SCAN": 0.34, "LAK": 0.36, "HSE06": 0.33}}, {"line": "Ga 2p of atom 37", "is": "the nearest metal to an H on metal", "neighbours": "O at 1.88, 1.92, 1.94 and 2.00 Å; H at 1.61 Å; nearest metal Ga at 2.99 Å", "from_the_defect_Å": 1.61, "in_the_perfect_film": "O at 1.85, 1.91, 1.92, 1.96 and 2.02 Å; nearest metal Zn at 2.90 Å", "moved_from_there_Å": 0.17, "initial-state_shift_in_r²SCAN_eV": -0.12, "of_which_the_change_from_the_perfect_film_eV": -0.36, "shift_with_the_hole_eV": {"r²SCAN": -0.32, "LAK": -0.31, "HSE06": -0.36}}, {"line": "Ga 2p of atom 44", "is": "a metal with a share of the trapped electrons", "neighbours": "O at 1.90, 1.93 and 1.95 Å; nearest metal In at 2.60 Å", "from_the_defect_Å": 1.97, "in_the_perfect_film": "O at 1.83, 1.88, 1.88 and 1.88 Å; nearest metal Ga at 3.01 Å", "moved_from_there_Å": 0.36, "s_electrons_gained_in_r²SCAN": 0.13, "initial-state_shift_in_r²SCAN_eV": -0.34, "of_which_the_change_from_the_perfect_film_eV": -0.26, "shift_with_the_hole_eV": {"r²SCAN": -0.95, "LAK": -0.98, "HSE06": -1.02}}, {"line": "In 3d of atom 4", "is": "a metal with a share of the trapped electrons", "neighbours": "O at 2.18, 2.21, 2.22 and 2.22 Å; H at 2.14 Å; nearest metal Ga at 2.60 Å", "from_the_defect_Å": 1.55, "in_the_perfect_film": "O at 2.12, 2.12, 2.14, 2.14, 2.22 and 2.36 Å; nearest metal Ga at 3.06 Å", "moved_from_there_Å": 0.66, "s_electrons_gained_in_r²SCAN": 0.11, "initial-state_shift_in_r²SCAN_eV": -0.1, "of_which_the_change_from_the_perfect_film_eV": 0.14, "shift_with_the_hole_eV": {"r²SCAN": -0.59, "LAK": -0.65, "HSE06": -0.65}}], "other_atoms_within_4_Å": {"columns": "the atom (and its neighbours), its distance from the defect in Å, its initial-state shift in r²SCAN, and the change in that from the perfect film, in eV", "rows": ["O 126 (Ga2Zn) 2.45 -0.15 -0.25", "O 92 (Ga4) 2.53 -0.06 -0.21", "O 153 (InGa2) 2.71 -0.05 -0.28", "Zn 67 (4 O) 2.74 0.30 0.28", "O 158 (InGa2) 2.78 -0.39 0.15", "O 86 (In2Ga) 2.92 -0.59 -0.13", "O 103 (InGaZn2) 2.94 -0.23 -0.10", "O 72 (InGaZn) 3.05 -0.47 0.08", "Ga 29 (4 O) 3.08 -0.11 -0.25", "O 74 (Ga2Zn) 3.10 0.03 0.12", "O 87 (In2Ga) 3.27 -0.42 -0.38", "Zn 62 (5 O) 3.33 -0.52 0.00", "O 171 (InGa3) 3.37 -0.01 -0.32", "O 166 (InGa2) 3.40 -0.32 -0.25", "O 94 (Ga3) 3.49 -0.06 -0.04", "Ga 50 (5 O) 3.53 -0.06 -0.27", "Ga 40 (4 O) 3.54 -0.50 0.08", "Ga 24 (5 O) 3.62 -0.19 0.13", "O 143 (In2Ga2, was In2Ga) 3.65 -0.13 0.37", "Ga 46 (5 O) 3.79 -0.46 0.06", "Ga 51 (4 O) 3.81 0.35 -0.20", "O 82 (Ga3) 3.91 0.50 0.04", "O 119 (In2Zn2) 3.98 0.03 0.10"]}, "initial-state_shifts_in_r²SCAN_of_the_cell's_101_O": {"mean_change_from_the_perfect_film_of_the_16_within_4_Å_eV": -0.11, "greatest_eV": {"here": 0.92, "at_the_same_sites_in_the_perfect_film": 0.82}, "number_over_+0.8_eV": {"here": 2, "at_the_same_sites_in_the_perfect_film": 3}}, "rough_addition_to_the_shifts_beside_the_defect_if_it_were_alone,_with_no_background_or_free_carriers,_as_a_point_charge_in_the_film's_calculated_static_permittivity_eV": -0.2, "mean_seconds_for_one_hole_on_16_vCPUs,_with_the_last_two_starting_from_r²SCAN's_orbitals": {"the start in PBEsol": 221, "r²SCAN": 379, "LAK": 477, "HSE06": 2474}, "run_times": ["r²SCAN ground state, with core levels and field gradients, in VASP, 2 runs (174 atoms): 719 to 784 s each on 16 vCPUs (AMD EPYC).", "single points with a core hole in r²SCAN, then LAK, then HSE06, in VASP, 4 runs (174 atoms): 2,834 to 4,465 s each on 16 vCPUs (AMD EPYC, Intel Xeon).", "LAK ground state, with core levels and field gradients, in VASP (174 atoms): 758 s on 16 vCPUs (Intel Xeon).", "HSE06 ground state, with core levels and field gradients, in VASP (174 atoms): 3,111 s on 16 vCPUs (Intel Xeon)."]}